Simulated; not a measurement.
{"formula": "BaMn(BO3)2", "space_group": "R-3", "property": "orbital make-up of the electronic states", "method": {"name": "r²SCAN+U (U = 1.7 eV on Mn), with Löwdin's projections of the states", "program": "our DFT code", "known_error": "In our tests on eleven compounds of Cr to Ni, VASP's U, which acts on other orbitals than our DFT code's, gave the d states 1 to 9 points more of the valence edge, in one made the lowest empty state another band's, and moved the d states' centre up by up to 0.4 eV and the anion's p down by up to 0.6 in the five where those were compared, while another choice of orbitals often changes a share by 10 to 60% of itself."}, "notes": ["Our DFT code projects the states on free atoms' orbitals, made orthogonal by Löwdin's method, and our own script averages over energy, so counts and shares are approximate.", "A shell's centre is the mean energy of the middle 80% of its filled states, over all its element's atoms, and its marks are the means around their 10% and 90% points. Its count includes its share of the bonds, so a formally empty shell has one too.", "What a shell has below the lowest energy that is counted, as in the 2s bands of N, O and F, is left out, so its count can be short.", "Energies are from the valence-band top, and states are counted down to −12 eV, or −17 for Ba 5p. A shell may have gaps between its marks, so its centre is a mean and needn't be a level. Weight in a distant band can pull a mark far out, and the centre too.", "The U lowers the filled states of the shell that it acts on and raises the empty ones, so these figures depend on its size.", "The shares of the highest filled and the lowest empty state are means over any states that are degenerate with them. Those within 0.3 eV can differ, since a flatter band nearby can outweigh that state.", "The rest of the states lies in shells that aren't named, such as most elements' outer s, or in no orbital, as between the atoms. Most metals' empty p shells aren't projected on, so their neighbours' counts and shares take in part of that weight.", "The empty d shell of Ba is projected on for the shares, and not for the counts.", "The d shell of Ba is wide enough to take in part of the neighbours' states, so its weight in the filled states can be too high.", "These states are calculated without spin–orbit coupling, which would split Ba 5p.", "The remaining notes are on the crystal's structure and ground state.", "In our tests on oxides, the gap in r²SCAN with a U missed measured ones by 0.5 eV on average, and was about as often too wide as too narrow.", "r²SCAN+U can choose the wrong magnetic order, or give one to a crystal that really has none."], "caution": "The crystal's structure or ground state is in some doubt; see the notes after the results.", "structure": {"cell": {"a": 4.866, "c": 17.244}, "sites": [["Ba", "3a", 0, 0, 0], ["Mn", "3b", 0, 0, 0.5], ["B", "6c", 0, 0, 0.225], ["O", "18f", 0.0217, 0.4296, 0.8975]], "relaxed_in": "r²SCAN+U (U = 1.7 eV on Mn)", "starting_structure": "a calculated one from the Alexandria database"}, "values": {"filled_shells": {"Ba 5p": {"electrons_per_atom": 5.9, "centre_eV": -10.18, "lower_mark_eV": -10.3, "upper_mark_eV": -8.8}, "Mn 3d": {"electrons_per_atom": 4.8, "centre_eV": -3.89, "lower_mark_eV": -6.1, "upper_mark_eV": -1.2}, "B 2p": {"electrons_per_atom": 1.0, "centre_eV": -4.38, "lower_mark_eV": -6.0, "upper_mark_eV": -2.1}, "O 2p": {"electrons_per_atom": 5.0, "centre_eV": -2.76, "lower_mark_eV": -6.1, "upper_mark_eV": -0.5}}, "shares_within_0.3_eV_of_the_valence_band_top_percent": {"O 2p": 91, "Mn 3d": 5, "Ba 5d": 1, "B 2p": 1, "the rest": 3}, "shares_within_0.3_eV_of_the_conduction_band_bottom_percent": {"Mn 3d": 50, "O 2p": 36, "B 2p": 5, "Ba 5d": 1, "the rest": 8}, "shares_of_the_highest_filled_state_percent": {"O 2p": 93, "Mn 3d": 1, "B 2p": 1, "the rest": 5}, "shares_of_the_lowest_empty_state_percent": {"Mn 3d": 50, "O 2p": 35, "B 2p": 5, "Ba 5d": 1, "the rest": 9}}, "ground_state": {"method": "r²SCAN+U", "program": "our DFT code", "energy_above_hull_meV_per_atom": 21, "magnetic_order": "antiferromagnetic", "kind_of_order_is_decided_in_this_method": false}, "notes_on_the_results": {"notes": ["The highest energy at which Ba 5p holds most of the states is −10.00 eV, and the next band begins 2.75 eV above that.", "The remaining notes are on the crystal's structure and ground state.", "The magnetic order is undecided, since the lowest states are too close to rank with confidence.", "The gap depends on the order: in r²SCAN+U and on the same k-points, another state, with a net moment of 3.0 μB per formula unit, has a gap that is 0.08 eV narrower."]}, "run_times": {"this_property": ["Our DFT code, r²SCAN+U single point with density of states, 2 runs (20 atoms, 6×6×6 k-mesh, 13×13×13 k-mesh for the density of states, spin-polarised): 56 to 64 s each on 16 vCPUs (AMD EPYC).", "Of these, the runs added for the analysis of the shells (methods run: r²SCAN+U) used 15 vCPU-minutes.", "Of these, the runs added for the analysis of the band edges (methods run: r²SCAN+U) used 17 vCPU-minutes.", "A calculation may also rest on runs that weren't added for it."]}}